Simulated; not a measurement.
{"material": "amorphous Sn₅₃Si₂₇Ga₂₀ oxide", "family": "amorphous oxide semiconductors", "design": {"base": "Sn", "second": "Si", "second_percent": 27, "third": "Ga", "third_percent": 20, "fourth": null, "fourth_percent": 0}, "nominal_atomic_percent": {"Ga": 6.9, "O": 65.52, "Si": 9.31, "Sn": 18.28}, "method": "One cell of this glass, which learned potentials quenched from the melt and DFT then relaxed. One cell's values scatter about the glass's. Springs kept the hot anions from pairing. So fast a quench leaves more disorder than a real glass has, and the composition may really crystallise or unmix. VASP then calculated the cells in r²SCAN+rVV10 at one k-point, without spin. A cell counts as relaxed if no force is over 0.15 eV/Å. A learned potential proposes how the ions follow a strain or a field, and directions in which it slides are pinned. That can leave one cell's modulus a fifth too high. The moduli are Voigt's averages, an upper bound. Neighbours are counted within 1.32 times the cation's usual distance to its three nearest anions, and their means are over the cations. The mean bond length averages each kind of bond's median. The formation energy is from the elements' crystals and molecules, whose runs had their own cutoff and k-meshes, with no correction. The electrons' responses are plain r²SCAN's. The spectrum is of independent electrons on a finer mesh, with the empty bands raised by HSE06's shift. Tauc's line is fitted where α is 30,000 to 200,000 per cm, and no gap is given where it ends well below the cells' lowest transitions. The index is at 633 nm, from ε∞ in a finite field, with that spectrum's dispersion.", "check_against_measurements": {"summary": "Against measurements on dense films and bulk glasses of oxides and oxynitrides, this method's mean error, and its root-mean-square error in a change, were: density 1% low and 5% (45 cases); Young's modulus 18% low and 21% (29 cases); index 1% high and 3% (34 cases); dielectric constant κ 3% low and 37% (76 cases); Tauc gap 13% low and 23% (31 cases, and 1 with no value). Over amorphous materials of all sorts, they were 1% high and 2% for 50 bond lengths, and 1% high and 13% for 53 coordination numbers. No formation energy or thermal conductivity was compared.", "properties": {"density": {"bar": "met", "least_change_taken_as_resolved": "12%"}, "Young's modulus": {"bar": "missed, with an error in a change of 21% (23% among films), against a bar of 11% and 64% for predicting no change", "least_change_taken_as_resolved": "26%"}, "refractive index": {"bar": "missed, with an error in a change of 4.1% among films, against a bar of 3.5% and 19% for predicting no change", "least_change_taken_as_resolved": "7%"}, "dielectric constant κ": {"bar": "missed, with an error in a change of 37% (45% among films), against a bar of 15% and 90% for predicting no change", "least_change_taken_as_resolved": "57%"}, "mean bond length": {"bar": "missed, with an error in a change of 2.7% among films, against a bar of 2% and 22% for predicting no change", "least_change_taken_as_resolved": "4%"}, "mean coordination number": {"bar": "missed, with an error in a change of 13% (15% among films), against a bar of 10% and 69% for predicting no change", "least_change_taken_as_resolved": "17%"}}}, "atoms_in_the_cell": {"Ga": 8, "O": 66, "Si": 9, "Sn": 18}, "density_g_per_cm3": 5.228, "youngs_modulus_gpa": 108.922, "mean_coordination": 5.171, "mean_bond_length_angstrom": 1.942, "formation_energy_ev_per_atom": -2.06, "bulk_modulus_gpa": 90.97, "shear_modulus_gpa": 41.879, "failures": [], "structure_from_the_learned_potential": {"cubic_cell_side_angstrom": 10.853, "positions_angstrom": {"Ga": [[4.304, 4.721, 1.312], [7.851, 4.972, 7.42], [6.833, 8.594, 3.028], [5.327, 3.812, 7.709], [3.72, 0.811, 5.394], [1.857, 10.339, 7.455], [1.731, 9.663, 3.984], [8.078, 1.386, 1.285]], "O": [[0.819, 6.033, 4.277], [10.721, 9.922, 4.222], [3.947, 2.951, 0.831], [0.266, 0.447, 7.345], [10.172, 1.851, 4.925], [9.56, 9.289, 6.924], [2.705, 8.85, 0.31], [5.248, 2.413, 9.039], [5.189, 4.338, 5.767], [7.322, 5.998, 5.845], [0.17, 3.85, 3.506], [6.197, 10.761, 9.326], [3.759, 6.048, 0.1], [6.008, 9.1, 1.354], [8.249, 0.102, 0.004], [0.891, 9.747, 9.317], [5.279, 10.761, 6.174], [2.195, 0.518, 0.103], [3.51, 4.141, 7.335], [9.1, 8.822, 9.651], [0.489, 7.355, 0.031], [8.08, 4.555, 3.382], [2.739, 6.17, 6.413], [2.917, 10.461, 2.869], [7.259, 8.925, 4.845], [2.396, 2.631, 9.197], [6.015, 5.403, 8.426], [8.594, 0.826, 7.994], [6.917, 9.22, 7.189], [0.494, 3.408, 0.616], [2.321, 5.176, 2.205], [4.438, 1.802, 4.158], [4.715, 0.542, 0.815], [7.456, 7.211, 0.016], [7.103, 3.242, 7.498], [9.645, 6.428, 2.33], [8.507, 6.646, 8.056], [0.28, 5.879, 8.364], [2.328, 10.515, 5.56], [6.162, 5.04, 0.612], [8.412, 9.083, 2.183], [9.664, 1.836, 2.182], [0.257, 10.203, 1.016], [2.967, 1.725, 6.797], [1.619, 8.519, 7.161], [7.849, 0.457, 5.46], [7.946, 2.678, 10.645], [3.691, 7.54, 2.288], [2.701, 4.195, 4.659], [5.169, 4.124, 2.869], [2.781, 8.123, 4.776], [9.7, 4.89, 6.172], [3.429, 10.658, 8.618], [9.139, 5.283, 10.707], [4.485, 6.256, 4.537], [5.541, 8.35, 9.611], [9.507, 3.867, 8.358], [9.421, 7.417, 4.726], [6.703, 6.719, 2.9], [1.199, 1.606, 2.902], [5.07, 8.926, 3.733], [1.132, 8.199, 2.636], [4.266, 8.164, 6.992], [10.425, 1.411, 10.058], [1.007, 3.596, 7.121], [6.816, 1.494, 2.502]], "Si": [[2.802, 7.771, 6.447], [10.677, 4.623, 7.459], [2.398, 2.943, 7.626], [1.594, 4.795, 3.637], [4.062, 7.675, 3.868], [3.637, 4.99, 5.752], [10.671, 2.213, 3.473], [1.448, 9.862, 10.823], [6.781, 10.183, 5.811]], "Sn": [[9.891, 6.897, 9.598], [9.827, 3.401, 10.255], [9.929, 10.581, 8.944], [8.297, 7.824, 6.369], [0.607, 1.422, 0.99], [9.73, 5.484, 4.228], [4.13, 9.611, 1.65], [10.054, 8.4, 2.97], [5.651, 6.419, 10.072], [2.045, 6.976, 1.174], [5.063, 9.608, 8.065], [7.171, 1.7, 8.986], [4.966, 2.05, 2.349], [3.76, 1.471, 10.072], [7.901, 5.808, 1.474], [9.803, 0.118, 5.809], [7.252, 9.263, 10.609], [6.282, 5.185, 4.234]]}}, "structure_relaxed_by_dft": {"cubic_cell_side_angstrom": 10.834, "positions_angstrom": {"Ga": [[4.264, 4.708, 1.309], [7.84, 4.961, 7.4], [6.817, 8.579, 3.026], [5.323, 3.789, 7.693], [3.712, 0.796, 5.382], [1.854, 10.308, 7.46], [1.718, 9.636, 3.983], [8.07, 1.387, 1.289]], "O": [[0.832, 6.031, 4.274], [10.685, 9.927, 4.201], [3.909, 2.936, 0.826], [0.273, 0.463, 7.346], [10.172, 1.87, 4.937], [9.555, 9.276, 6.909], [2.7, 8.832, 0.313], [5.238, 2.405, 9.039], [5.194, 4.312, 5.755], [7.307, 5.994, 5.828], [0.173, 3.85, 3.493], [6.193, 10.735, 9.304], [3.735, 6.042, 0.081], [5.988, 9.081, 1.354], [8.224, 0.109, 10.83], [0.883, 9.723, 9.307], [5.274, 10.752, 6.179], [2.184, 0.51, 0.11], [3.508, 4.127, 7.327], [9.076, 8.808, 9.63], [0.497, 7.353, 0.023], [8.077, 4.545, 3.362], [2.739, 6.145, 6.413], [2.909, 10.448, 2.868], [7.263, 8.931, 4.829], [2.372, 2.616, 9.182], [6.009, 5.39, 8.409], [8.582, 0.833, 7.977], [6.905, 9.193, 7.173], [0.507, 3.415, 0.617], [2.329, 5.16, 2.197], [4.431, 1.793, 4.144], [4.711, 0.536, 0.807], [7.435, 7.199, 0.018], [7.103, 3.219, 7.486], [9.628, 6.438, 2.306], [8.493, 6.641, 8.036], [0.288, 5.871, 8.347], [2.314, 10.482, 5.562], [6.14, 5.023, 0.607], [8.386, 9.083, 2.149], [9.652, 1.83, 2.194], [0.244, 10.178, 1.036], [2.974, 1.719, 6.787], [1.605, 8.483, 7.17], [7.84, 0.481, 5.458], [7.937, 2.686, 10.634], [3.689, 7.524, 2.289], [2.702, 4.175, 4.651], [5.159, 4.112, 2.857], [2.76, 8.09, 4.771], [9.684, 4.889, 6.145], [3.424, 10.633, 8.615], [9.134, 5.281, 10.683], [4.483, 6.238, 4.54], [5.515, 8.331, 9.598], [9.494, 3.864, 8.337], [9.403, 7.42, 4.698], [6.692, 6.704, 2.894], [1.214, 1.608, 2.905], [5.053, 8.918, 3.747], [1.133, 8.176, 2.632], [4.259, 8.151, 6.972], [10.405, 1.411, 10.05], [1.006, 3.588, 7.089], [6.804, 1.496, 2.507]], "Si": [[2.79, 7.744, 6.443], [10.663, 4.618, 7.431], [2.387, 2.933, 7.611], [1.598, 4.783, 3.634], [4.054, 7.659, 3.873], [3.64, 4.97, 5.743], [10.663, 2.213, 3.478], [1.434, 9.832, 10.816], [6.776, 10.181, 5.806]], "Sn": [[9.878, 6.894, 9.57], [9.823, 3.402, 10.231], [9.909, 10.565, 8.931], [8.29, 7.816, 6.351], [0.612, 1.425, 0.998], [9.722, 5.494, 4.201], [4.117, 9.598, 1.65], [10.033, 8.414, 2.934], [5.632, 6.403, 10.053], [2.048, 6.963, 1.171], [5.056, 9.586, 8.05], [7.161, 1.694, 8.982], [4.956, 2.048, 2.338], [3.744, 1.463, 10.051], [7.885, 5.791, 1.463], [9.792, 0.139, 5.81], [7.236, 9.243, 10.599], [6.278, 5.166, 4.22]]}}, "run_times": ["melt and quench on the learned potential PET-MAD-S 1.6 (with VASP's single points, to correct its pressure), 6 runs (96 to 101 atoms): 2,518 to 5,595 s each on 16 vCPUs (AMD EPYC, Intel Xeon).", "r²SCAN+rVV10 relaxation in VASP, 6 runs (96 to 101 atoms): 667 to 1,538 s each on 16 vCPUs (AMD EPYC, Intel Xeon).", "r²SCAN response to a field in VASP, 4 runs (96 to 101 atoms): 1,358 to 3,740 s each on 16 vCPUs (AMD EPYC, Intel Xeon).", "r²SCAN+rVV10 force constants in VASP, 4 runs (96 to 101 atoms): 1,333 to 2,523 s each on 16 vCPUs (AMD EPYC, Intel Xeon).", "r²SCAN+rVV10 elastic constants in VASP, 6 runs (96 to 101 atoms): 2,257 to 3,285 s each on 16 vCPUs (AMD EPYC, Intel Xeon).", "HSE06 levels in VASP, 4 runs (96 to 101 atoms): 219 to 310 s each on 16 vCPUs (AMD EPYC, Intel Xeon).", "r²SCAN optical spectrum in VASP, 4 runs (96 to 101 atoms): 1,002 to 2,256 s each on 16 vCPUs (AMD EPYC, Intel Xeon).", "r²SCAN response to a field in VASP (again, by damped steps, as the Born charges had missed their sum rule) (101 atoms): 6,851 s on 16 vCPUs (AMD EPYC)."]}